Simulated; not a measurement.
{"formula": "Na2Ti(PO4)2", "space_group": "P-3", "property": "effective masses", "method": {"name": "r²SCAN without spin–orbit coupling or phonons, as the bare bands' conductivity masses, averaged over each edge's carriers at 300 K", "program": "The DFT code and BoltzTraP2 26.3.1"}, "notes": ["A carrier's mass is the harmonic mean over directions.", "The distance to the next band is the least at one k-point, among the states within 0.1 eV of the edge.", "Values are capped at 50 mₑ. A heavier mass is only rough, and the interpolation's noise can make it far too light.", "Coordinates of k are in the reciprocal axes of the conventional cell.", "The remaining notes are on the crystal's structure and ground state.", "In a wide-gap oxide of Ti, V, Nb, Ta, Mo or W, the gap in r²SCAN is typically 0 to 15% below the measured edge of absorption, by our tests."], "caution": "Some of these results are doubtful; see the notes after them.", "values": {"electron_mass_mₑ": 8.1, "electron_masses_by_direction_mₑ": {"in the ab plane": 5.4, "along c": "over 50"}, "electron_density_of_states_mass_mₑ": 17, "effective_density_of_conduction_states_at_300_K_per_cm3": 1.7e+21, "conduction_bottom_at": "L", "distance_to_the_next_conduction_band_eV": 0.06, "hole_mass_mₑ": 6.3, "hole_masses_by_direction_mₑ": {"in the ab plane": 7.7, "along c": 4.7}, "hole_density_of_states_mass_mₑ": 16, "effective_density_of_valence_states_at_300_K_per_cm3": 1.6e+21, "valence_top_at": "near k = (0.33, 0.33, 0.13)", "distance_to_the_next_valence_band_eV": 0.0}, "structure": {"cell": {"a": 4.867, "c": 8.249}, "sites": [["Na", "2d", "1/3", "2/3", 0.3473], ["Ti", "1a", 0, 0, 0], ["P", "2d", "1/3", "2/3", 0.7985], ["O", "2d", "1/3", "2/3", 0.6163], ["O", "6g", 0.0557, 0.3495, 0.862]], "relaxed_in": "r²SCAN", "starting_structure": "a calculated one, made by putting other elements into a structure from the Materials Project or the Crystallography Open Database and relaxing it with the learned potential PET-OMat"}, "ground_state": {"method": "r²SCAN", "program": "dft", "energy_above_hull_meV_per_atom": 16, "magnetic_order": "none"}, "notes_on_the_results": {"notes": ["Electrons, whose edge lies at L: 5.42 mₑ in the ab plane and 1100 along c, with a harmonic mean of 8.11. Their density-of-states mass, with all bands and valleys, is 16.6 mₑ. At the edge's own wavevector, the next band lies 0.23 eV higher. Among the states within 0.1 eV of the edge, that vertical distance falls to about 0.06 eV."], "on_the_method": {"known_error": "We have no test on bands as narrow as its electrons' and holes', whose masses depend strongly on the functional, and whose real carriers often hop as small polarons."}}, "run_times": {"this_property": ["r²SCAN single point with band energies, 2 runs (13 atoms, 75 k-points): 4 s (bands at 1 k-point) and 8 s (bands at 68 k-points) on 4 vCPUs (AMD EPYC).", "r²SCAN single point with band energies, 4 runs (13 atoms, 75 k-points): from 9 s (bands at 128 k-points) to 10 s (bands at 320 k-points) on 16 vCPUs (Intel Xeon), summing to 38 s.", "BoltzTraP2, band interpolation and Boltzmann transport (13 atoms, 7 bands, 450 irreducible k-points): 9 s on 4 vCPUs (AMD EPYC).", "Together these used 12 vCPU-minutes."]}}